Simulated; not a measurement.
{"formula": "Nb2Te3Se", "space_group": "P-6m2", "property": "band gap", "method": {"name": "HSE06, without phonons or spin–orbit coupling", "program": "dft", "known_error": "In our tests HSE06 left no gap in two magnets that are measured to have one of about 1 eV or more."}, "notes": ["The calculation keeps the crystal's symmetry, so it could miss a gap that needs orbitals or charges to order, or atoms to pair.", "Spin–orbit coupling, which is left out, can open a gap in a partly filled 4d or 5d shell.", "An atomic sphere holds only a third to three quarters of a 4d or 5d ion's spin.", "The remaining notes are on the crystal's structure and ground state.", "r²SCAN+rVV10 can give a metal moments that are too large, or that the real one lacks, and can choose the wrong order."], "caution": "The crystal's structure or ground state is in some doubt; see the notes after the results.", "values": {"band_gap_eV": 0.0, "sizes_of_the_largest_moments_within_atomic_spheres_μB": {"Nb": 0.67}}, "structure": {"cell": {"a": 3.637, "c": 27.643}, "sites": [["Nb", "1a", 0, 0, 0], ["Nb", "1b", 0, 0, 0.5], ["Nb", "2h", "1/3", "2/3", 0.2434], ["Te", "2g", 0, 0, 0.1765], ["Te", "2g", 0, 0, 0.3103], ["Te", "2h", "1/3", "2/3", 0.4331], ["Se", "2h", "1/3", "2/3", 0.0585]], "relaxed_in": "r²SCAN+rVV10", "starting_structure": "a calculated one from the Alexandria database"}, "ground_state": {"method": "r²SCAN+rVV10", "program": "dft", "energy_above_hull_meV_per_atom": 27, "band_gap_eV": 0.0, "band_gap_with_spin_orbit_eV": 0.0, "magnetic_order": "ferromagnetic", "kind_of_order_is_decided_in_this_method": false}, "notes_on_the_results": {"notes": ["It isn't counted as a half-metal in HSE06: the minority spin has a gap of 0.15 eV, but the Fermi level lies at or beyond its upper edge.", "The remaining notes are on the crystal's structure and ground state.", "The magnetic order is undecided, since the lowest states are too close to rank with confidence."]}, "run_times": {"this_property": ["HSE06 single point with band energies (12 atoms, 64 k-points, bands at 7 k-points, spin-polarised): 2.5 min on 16 vCPUs (AMD EPYC).", "HSE06 single point with band energies (12 atoms, 64 k-points, bands at 7 k-points, spin-polarised): 97 s on 32 vCPUs (AMD EPYC).", "PBEsol+U single point, 4 runs (12 atoms, 16 k-points, spin-polarised): 8 to 22 s each on 4 vCPUs (AMD EPYC), summing to 63 s.", "PBEsol+U search for the lowest filling of the orbitals (12 atoms, 16 k-points, spin-polarised, light settings): 1.9 min on 4 vCPUs (AMD EPYC).", "Together these used 1.7 vCPU-hours."]}}